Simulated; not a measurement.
{"material": "ZnO with Mg on 50% of the cation sites, as a (0001) film at +2% biaxial strain", "wanted": "its permittivity, stiffness and piezoelectric constants", "series": ["ZnO with n Mg on cation sites, in a cell of 48 formula units, as a film at +2% strain: the number n changes", "ZnO with 24 Mg on cation sites, in a cell of 48 formula units, as a film: the strain changes"], "method": "Plane-wave PAW DFT in our DFT code, at 0 K, in a neutral periodic cell of 48 formula units, Zn24Mg24O48, with a smooth cutoff centred at 570 eV (510 in HSE06). Structures were searched with the learned potential PET-MAD, and relaxed on the forces of r²SCAN+rVV10. The cations are in one fixed quasi-random arrangement. The film is a bulk cell with no surfaces, whose plane is held at this strain from the same composition's stress-free wurtzite phase (positive is tensile). Its height is free. Values in r²SCAN, PBEsol and LDA are each relaxed again in that functional, on its own lattice. Gaps are between the last filled and the first empty level on four k-points that include Γ, after a search for lower electronic states, and HSE06's are on the r²SCAN+rVV10 structures. Optical permittivities and Born charges are by perturbation theory, on k-points that our DFT code refines. The ions' harmonic response, the stiffness and the Berry phases are by finite differences on a shifted 2×2×2 k-mesh.", "definitions": "Permittivities are relative and at fixed strain, stiffnesses are at fixed field, and piezoelectric constants are the proper ones. All are those of one domain, with no part from moving walls, hopping defects or a change of phase. Axis 3 is c, from a cation to the anion that it bonds along c, and the tensors are averaged about it. d33f = e33/C33 and e31f = e31 − e33·C13/C33 are a clamped film's, kt² = e33²/(e33² + ε₀·ε33·C33), and the sound speed is the longitudinal one at open circuit. Stiffnesses are the slopes of the stress in the strained state, and C13 is that of σ3. The effective polar frequency is that at which one vibration with all the Born charges' strength would give the ions' part of the permittivity. The shifts are means along axis 3, for a field or a strain along it, and linearity is tested only there. Coordinations are Hoppe's effective ones.", "known_errors": ["Mean errors of r²SCAN+rVV10 against measurements at room temperature, with marks that were set beforehand: undoped wurtzites' stiffness, 5% on 15 values (mark 10%); undoped wurtzites' piezoelectric constants, 17% on 6 values (mark 20%); undoped wurtzites' static permittivity, 8% on 5 values (mark 15%); d33 in wurtzite alloys other than AlScN, 57% on 4 values (mark 30%), which misses; their gain in d33, 37% on 6 changes with doping (mark 50%); wurtzites' optical permittivity, 12% on 11 values (mark 10%) and 37% on 5 changes with doping (mark 50%), which misses.", "For ZnO and its alloys alone, the sizes were off by these amounts: static permittivity +12 to +18% (2 values); constants e +9 to +43% (3 values); constants d +71 to +122% (2 values); stiffness −19 to +14% (5 values); optical permittivity +13 to +20% (7 values).", "Most alloys' measured values are films' or resonators', and laboratories differ by up to about half, so that error may not all be the method's. Strained films, GaN's piezoelectric constants and hosts other than AlN, GaN and ZnO weren't checked against measurements.", "Against denser k-meshes, in three alloys, the semilocal permittivities, stiffnesses and e33 moved by 0.2% at most, and the shears' e by under 2%.", "In 8 polar cells VASP, along our DFT code's patterns of shifts, differed on average by 12.6% in the ions' part of ε33, 1.2% in e33 and 0.3% in C33.", "In 12 nitride alloys, the standard deviation between two or three quasi-random arrangements was 0 to 8% in e33, 1 to 12% in d33f and 0 to 5% in ε33."], "phases": {"wurtzite": {"static_permittivity_33": {"r²SCAN+rVV10": 8.63, "r²SCAN": 8.62, "PBEsol": 9.31, "LDA": 8.86}, "static_permittivity_11": {"r²SCAN+rVV10": 6.89, "r²SCAN": 6.99, "PBEsol": 7.54, "LDA": 7.13}, "optical_permittivity_33": {"r²SCAN+rVV10": 3.49, "r²SCAN": 3.46, "PBEsol": 3.88, "LDA": 3.79}, "optical_permittivity_11": {"r²SCAN+rVV10": 3.43, "r²SCAN": 3.4, "PBEsol": 3.78, "LDA": 3.71}, "e33_C_per_m2": {"r²SCAN+rVV10": 2.08, "r²SCAN": 1.97, "PBEsol": 1.99, "LDA": 2.1}, "e31_C_per_m2": {"r²SCAN+rVV10": -0.62, "r²SCAN": -0.58, "PBEsol": -0.58, "LDA": -0.64}, "e15_C_per_m2": {"r²SCAN+rVV10": -0.36, "r²SCAN": -0.35, "PBEsol": -0.36, "LDA": -0.38}, "d33f_pm_per_V": {"r²SCAN+rVV10": 16.82, "r²SCAN": 15.24, "PBEsol": 16.17, "LDA": 16.31}, "e31f_C_per_m2": {"r²SCAN+rVV10": -2.41, "r²SCAN": -2.13, "PBEsol": -2.18, "LDA": -2.44}, "thickness_coupling_kt2_percent": {"r²SCAN+rVV10": 31.4, "r²SCAN": 28.2, "PBEsol": 28.0, "LDA": 30.4}, "C33_GPa": {"r²SCAN+rVV10": 124, "r²SCAN": 129, "PBEsol": 123, "LDA": 129}, "C11_GPa": {"r²SCAN+rVV10": 200, "r²SCAN": 197, "PBEsol": 188, "LDA": 204}, "C12_GPa": {"r²SCAN+rVV10": 113, "r²SCAN": 107, "PBEsol": 103, "LDA": 116}, "C13_GPa": {"r²SCAN+rVV10": 107, "r²SCAN": 102, "PBEsol": 99, "LDA": 110}, "C44_GPa": {"r²SCAN+rVV10": 54, "r²SCAN": 54, "PBEsol": 50, "LDA": 52}, "sound_speed_along_c_km_per_s": {"r²SCAN+rVV10": 6.51, "r²SCAN": 6.54, "PBEsol": 6.36, "LDA": 6.5}, "gap_eV": {"r²SCAN+rVV10": 2.41, "r²SCAN": 2.44, "PBEsol": 1.82, "LDA": 1.95, "HSE06": 3.63}, "lattice_constants_A": {"r²SCAN+rVV10": [3.312, 4.993], "r²SCAN": [3.319, 5.019], "PBEsol": [3.32, 5.022], "LDA": [3.28, 4.953]}, "what_explains_them_in_r²SCAN+rVV10": {"c_over_a": 1.508, "mean_u": 0.3987, "least_and_most_buckling_of_a_column_A": [0.5, 0.51], "volume_per_cation_site_A3": 23.72, "density_g_per_cm3": 4.26, "by_element": {"Zn": {"coordination": 4.0, "bond_A": 1.986, "bader_charge_e": 1.27, "born_charge_11_33_e": [2.0, 2.03], "shift_against_O_pm_per_MV_per_cm": 0.33, "shift_against_O_pm_per_percent_of_strain": 1.52}, "Mg": {"coordination": 4.0, "bond_A": 1.977, "bader_charge_e": 1.74, "born_charge_11_33_e": [1.87, 1.99], "shift_against_O_pm_per_MV_per_cm": 0.33, "shift_against_O_pm_per_percent_of_strain": 1.96}, "O": {"coordination": 4.0, "bond_A": 1.981, "bader_charge_e": -1.5, "born_charge_11_33_e": [-1.94, -2.01]}}, "mean_stress_in_the_plane_GPa": 3.4, "effective_polar_frequency_11_33_per_cm": [451, 385], "ions'_part_of_the_permittivity_33": {"linear": 5.15, "between fields of ±1 MV/cm": 5.15}, "with_the_ions_clamped": {"e33_C_per_m2": -0.3, "C33_GPa": 252}, "ions'_part_of_e33_C_per_m2": {"linear": 2.38, "between strains of ±0.5%": 2.38}}}}, "changes": {"from": "ZnO with Mg on 50% of the cation sites, as a (0001) film at 0% biaxial strain", "the wurtzite phase's static permittivity along c": {"r²SCAN+rVV10": 0.87, "r²SCAN": 0.8, "PBEsol": 0.88, "LDA": 0.89, "methods_agree_on_the_sign": "yes"}, "the wurtzite phase's e33, in C/m²": {"r²SCAN+rVV10": 0.54, "r²SCAN": 0.49, "PBEsol": 0.51, "LDA": 0.54, "methods_agree_on_the_sign": "yes"}, "the wurtzite phase's d33 with its plane clamped, in pm/V": {"r²SCAN+rVV10": 8.35, "r²SCAN": 7.15, "PBEsol": 7.67, "LDA": 8.0, "methods_agree_on_the_sign": "yes"}, "the wurtzite phase's thickness coupling kt², in %": {"r²SCAN+rVV10": 15.4, "r²SCAN": 13.5, "PBEsol": 13.6, "LDA": 14.9, "methods_agree_on_the_sign": "yes"}, "the wurtzite phase's C33, in GPa": {"r²SCAN+rVV10": -58, "r²SCAN": -54, "PBEsol": -51, "LDA": -59, "methods_agree_on_the_sign": "yes"}}, "r²SCAN+rVV10_structure_of_the_wurtzite_phase": {"cell_A": [[9.936, 0.0, 0.0], [0.0, 11.474, 0.0], [0.0, 0.0, 9.986]], "fractional_positions": {"Zn": "0.9982 0.9973 0.9997; 0.1697 0.2488 0.9999; 0.0018 0.0015 0.5000; 0.1639 0.2520 0.4995; 0.9999 0.1673 0.7517; 0.1688 0.4156 0.7528; 0.9995 0.6648 0.2491; 0.9994 0.4980 0.5018; 0.0012 0.6669 0.7501; 0.3339 0.1687 0.2527; 0.5000 0.4162 0.2525; 0.5026 0.2502 0.5020; 0.5015 0.9168 0.2498; 0.4978 0.9174 0.7513; 0.8320 0.2496 0.0009; 0.6647 0.0007 0.5014; 0.8334 0.2493 0.5000; 0.6665 0.1674 0.7524; 0.8324 0.4165 0.7513; 0.6640 0.4993 0.0004; 0.8327 0.9153 0.2527; 0.6700 0.5012 0.4991; 0.8328 0.7467 0.5010; 0.6675 0.6667 0.7532", "Mg": "0.9990 0.1658 0.2462; 0.1663 0.4164 0.2474; 0.9998 0.4998 0.9969; 0.1659 0.7494 0.0010; 0.1643 0.9163 0.2504; 0.1650 0.7496 0.4999; 0.1659 0.9176 0.7510; 0.3331 0.0022 0.0019; 0.4990 0.2521 0.9985; 0.3338 0.0003 0.4985; 0.3333 0.1665 0.7470; 0.5018 0.4178 0.7471; 0.3360 0.5005 0.0010; 0.4986 0.7511 0.9992; 0.3339 0.6670 0.2522; 0.3316 0.5000 0.5002; 0.5018 0.7501 0.5015; 0.3318 0.6663 0.7509; 0.6682 0.9986 0.9978; 0.6663 0.1661 0.2485; 0.8330 0.4164 0.2477; 0.8360 0.7504 0.9977; 0.6674 0.6672 0.2474; 0.8340 0.9182 0.7456", "O": "0.9986 0.9990 0.1996; 0.1664 0.2494 0.1997; 0.9997 0.1669 0.4450; 0.1663 0.4176 0.4457; 0.0008 0.0012 0.6994; 0.1661 0.2502 0.6991; 0.0002 0.1662 0.9521; 0.1684 0.4170 0.9532; 0.9995 0.4987 0.1951; 0.1674 0.7498 0.2002; 0.9997 0.6649 0.4496; 0.1673 0.9161 0.4488; 0.0008 0.4989 0.7024; 0.1671 0.7513 0.6988; 0.0011 0.6661 0.9493; 0.1680 0.9163 0.9502; 0.3320 0.0007 0.2013; 0.5001 0.2503 0.1970; 0.3336 0.1680 0.4535; 0.5003 0.4174 0.4536; 0.3316 0.0001 0.6974; 0.5003 0.2508 0.7021; 0.3349 0.1666 0.9452; 0.4994 0.4172 0.9449; 0.3336 0.5006 0.2003; 0.4996 0.7496 0.1985; 0.3336 0.6673 0.4513; 0.4998 0.9162 0.4499; 0.3339 0.5003 0.6988; 0.4996 0.7493 0.7006; 0.3327 0.6667 0.9496; 0.4990 0.9177 0.9510; 0.6677 0.9997 0.1965; 0.8326 0.2498 0.2002; 0.6667 0.1663 0.4466; 0.8340 0.4158 0.4463; 0.6657 0.0007 0.7017; 0.8330 0.2500 0.6993; 0.6652 0.1662 0.9527; 0.8324 0.4166 0.9510; 0.6661 0.5000 0.2003; 0.8339 0.7499 0.1962; 0.6663 0.6671 0.4456; 0.8330 0.9160 0.4539; 0.6681 0.5013 0.6986; 0.8336 0.7502 0.7013; 0.6668 0.6678 0.9535; 0.8330 0.9157 0.9436"}}, "run_times": ["one phase's search with PET-MAD, and its r²SCAN+rVV10 relaxations in our DFT code (96 atoms): 93 s on 4 vCPUs (AMD EPYC).", "one phase's search with PET-MAD, and its r²SCAN+rVV10 relaxations in our DFT code (96 atoms): 87 s on 8 vCPUs (AMD EPYC).", "one phase's r²SCAN+rVV10 relaxations in our DFT code as a clamped film, with starts and steps from PET-MAD (96 atoms): 109 s on 8 vCPUs (AMD EPYC).", "r²SCAN+rVV10 relaxations and responses to fields and strains, for 1 phase, in our DFT code (96 atoms): 113 s on one H200.", "the phases relaxed again in r²SCAN, in our DFT code, with steps from PET-MAD (96 atoms): 75 s on 8 vCPUs (AMD EPYC).", "r²SCAN relaxations and responses to fields and strains, for 1 phase, in our DFT code (96 atoms): 64 s on one H200.", "the phases relaxed again in PBEsol, in our DFT code, with steps from PET-MAD (96 atoms): 47 s on 8 vCPUs (AMD EPYC).", "PBEsol relaxations and responses to fields and strains, for 1 phase, in our DFT code (96 atoms): 58 s on one H200.", "the phases relaxed again in LDA, in our DFT code, with steps from PET-MAD (96 atoms): 69 s on 8 vCPUs (AMD EPYC).", "LDA relaxations and responses to fields and strains, for 1 phase, in our DFT code (96 atoms): 63 s on one H200.", "HSE06 single points in our DFT code, with a search for lower electronic states (96 atoms): 13 s on one H200."]}